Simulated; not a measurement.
{"material": "amorphous Hf₅₀Si₂₉La₂₁ oxide", "nominal_atomic_percent": {"Hf": 17.27, "La": 7.25, "O": 65.46, "Si": 10.02}, "how_its_cells_were_made": "The learned potential PET-MAD-S 1.6 cooled 6 melts of about 100 atoms (starting temperature 4100 to 4500 K) at 89 to 99 K/ps, with its pressure corrected to DFT's, to 45% of their starting temperature, and then to 300 K in a few ps. VASP, in r²SCAN+rVV10 without spin, then relaxed each glass's atoms and volume at 0 K. Springs kept the hot anions from pairing. So fast a quench leaves more disorder than a real glass has, and the composition may really crystallise or unmix.", "cell": "Number 6 of 6. One cell's values scatter about the glass's.", "atoms_in_the_cell": {"Hf": 17, "La": 8, "O": 66, "Si": 10}, "structure": {"method": "A learned potential's quench, last relaxed in r²SCAN+rVV10 by our DFT code.", "cubic_cell_side_angstrom": 10.995, "positions_angstrom": {"Hf": [[2.55, 7.61, 7.35], [1.99, 6.82, 0.36], [8.89, 1.59, 10.81], [8.48, 4.07, 8.23], [5.83, 5.36, 6.05], [1.32, 0.7, 9.88], [6.68, 3.78, 3.16], [4.7, 5.96, 2.27], [7.62, 0.25, 8.1], [9.74, 2.62, 2.71], [10.55, 8.52, 9.23], [0.71, 2.66, 6.98], [0.14, 5.77, 6.7], [4.14, 1.76, 7.48], [2.19, 7.85, 4.01], [1.67, 4.19, 3.74], [5.13, 9.2, 6.21]], "La": [[5.86, 5.69, 10.09], [0.62, 10.32, 1.95], [8.18, 7.74, 6.83], [9.44, 5.9, 0.54], [7.13, 8.98, 0.16], [7.8, 10.97, 3.49], [10.77, 10.44, 6.15], [3.9, 2.92, 0.17]], "O": [[5.76, 4.25, 1.45], [10.62, 0.86, 0.25], [8.11, 0.61, 6.05], [0.32, 1.07, 8.2], [7.67, 3.21, 6.58], [3.15, 1.03, 3.6], [3.11, 3.22, 4.84], [2.53, 5.93, 3.4], [3.9, 0.24, 6.09], [8.15, 2.41, 4.14], [3.43, 8.27, 5.64], [7.59, 5.06, 4.62], [8.13, 1.76, 1.65], [10.09, 2.13, 5.85], [3.17, 1.11, 9.07], [0.95, 5.07, 1.04], [2.54, 3.22, 7.64], [6.53, 9.37, 2.3], [8.53, 2.15, 8.88], [5.26, 5.01, 4.01], [1.5, 2.78, 10.62], [0.81, 2.78, 2.28], [1.53, 1.13, 5.81], [10.03, 3.38, 0.57], [8.88, 9.01, 4.74], [5.9, 1.23, 8.11], [5.49, 2.21, 3.7], [0.99, 8.85, 7.68], [0.73, 9.8, 10.29], [6.68, 9.62, 7.41], [3.96, 9.13, 7.98], [4.21, 6.07, 7.2], [9.34, 9.75, 7.93], [0.18, 8.4, 3.69], [3.62, 5.68, 0.63], [5.73, 7.91, 9.48], [4.0, 10.02, 2.17], [0.28, 6.99, 10.39], [0.97, 4.22, 5.65], [1.97, 5.66, 7.91], [5.51, 9.99, 4.42], [1.34, 7.05, 5.71], [4.77, 3.76, 6.92], [5.09, 1.04, 0.74], [10.14, 0.73, 3.34], [8.48, 4.47, 2.45], [4.1, 4.37, 9.3], [3.32, 3.41, 2.42], [1.92, 9.99, 4.46], [2.51, 0.43, 0.66], [4.4, 7.8, 3.24], [10.05, 6.92, 7.94], [9.64, 6.11, 5.4], [4.44, 9.76, 10.63], [10.45, 4.4, 3.68], [10.43, 4.11, 7.84], [7.17, 5.57, 7.6], [6.12, 6.86, 1.14], [9.29, 9.29, 2.13], [6.04, 7.41, 5.87], [8.84, 7.86, 10.27], [3.03, 7.63, 9.7], [9.15, 6.8, 3.0], [7.91, 10.96, 10.12], [1.93, 8.11, 1.8], [8.04, 4.71, 10.07]], "Si": [[3.44, 4.65, 7.8], [5.11, 9.24, 3.03], [4.02, 10.86, 0.79], [3.9, 2.48, 3.64], [9.09, 5.39, 3.95], [8.5, 2.16, 5.72], [9.59, 8.34, 3.42], [0.66, 3.49, 0.79], [2.67, 0.33, 4.98], [4.29, 8.64, 9.48]]}}, "density": {"method": "The volume that VASP's r²SCAN+rVV10 gave after the learned potential's quench.", "known_error": "It was 4% from the measured density (root mean square) in 45 oxide glasses and dense films.", "g_per_cm3": 6.85}, "thermal_conductivity": {"method": "Calculated by the harmonic theory of Allen and Feldman, in r²SCAN+rVV10 without spin, by our plane-wave PAW DFT code. That relaxed the cell's atoms again at its volume, to 0.003 eV/Å, and found its force constants by perturbation theory, at 500 eV and Γ. They were interpolated to 4×4×4 wavevectors, with the long-ranged forces of the Born charges. A mode's diffusivity sums its couplings to the others by the heat flux, and we gave that sum's delta function a Gaussian's standard deviation of 1.1 meV, which is four spacings of the lower half of the modes. The modes have Bose–Einstein statistics, and the structure is frozen at every temperature. Anharmonicity, the long free paths of sound waves, any electrons' heat and a film's interfaces are left out.", "known_error": "It usually reads low, and it failed its check on films. For about 55 bulk oxide glasses at room temperature, it gave a median 0.8 of the measured value, and 0.65 to 1.1 for eight in ten. About a quarter of those were measured as diffusivities, which we multiplied by our own heat capacities. For 19 oxide and nitride films the median was 0.8 too, but that range was 0.5 to 1.6, and it predicted the changes between one laboratory's films no better than assuming none. In–Zn and In–Ga–Zn oxides read 0.45 to 0.75, and no oxide of Hf or Zr could be checked. Other temperatures are nearly unchecked, and the cold values can be much lower still, as Si₃N₄'s was at 100 K.", "at_300_k_w_per_m_k": 0.707, "along_x_y_and_z_at_300_k_w_per_m_k": [0.692, 0.761, 0.667], "by_temperature_w_per_m_k": {"100 K": 0.374, "150 K": 0.501, "200 K": 0.593, "250 K": 0.659, "300 K": 0.707, "400 K": 0.768, "500 K": 0.802, "600 K": 0.824}}, "dielectric_response": {"method": "Perturbation theory in r²SCAN+rVV10 by our DFT code, on a shifted 2×2×2 mesh, with the ions' part from the harmonic modes at Γ. One soft mode can dominate that part in a cell.", "known_error": "These weren't themselves checked against measurements. In 356 oxide cells both constants were a median 2% above those of a method in VASP, whose static constant erred by about 25% against measured oxides. That one was 1.6 to 1.8 times too high for five of nine films with much La or Zr, and only 0.4 to 0.6 of the four highest measured constants, those of Nb₂O₅, SrTa₂O₆, LaLuO₃ and a bismuth borate.", "electronic_dielectric_constant": 3.77, "static_dielectric_constant": 16.0, "mean_born_charges_e": {"Hf": 4.89, "La": 4.13, "O": -2.28, "Si": 3.41}}, "run_times": ["r²SCAN+rVV10 relaxation, perturbation theory with a field and Allen–Feldman sums in our DFT code (101 atoms): 676 s on 16 vCPUs (AMD EPYC)."]}